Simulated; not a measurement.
{"formula": "Y4ZnAl", "space_group": "P4/mmm", "property": "plasma frequency and Fermi velocity", "method": {"name": "r²SCAN", "program": "The DFT code and BoltzTraP2 26.3.1", "known_error": "In our tests on 28 metals, its plasma frequencies missed the measured ones by 13% in the median and were mostly too high, most of all in the magnets Fe and FeSn, at 1.7 and 2.6 times the measured."}, "notes": ["BoltzTraP2 interpolated the bands from 1280 irreducible k-points. The sums over the Fermi surface are at 300 K, without spin–orbit coupling, averaged over magnetic domains. The plasma frequency is Drude's, unscreened. All electrons are taken to have one mean free path λ, which isn't calculated. Correlations that make electrons heavier are left out.", "These are the figures of the magnetic order that is given, and can change much with that order.", "The remaining notes are on the crystal's structure and ground state.", "r²SCAN can give a metal moments that are too large, or that the real one lacks, and can choose the wrong order."], "structure": {"cell": {"a": 3.59, "c": 12.433}, "sites": [["Y", "2g", 0, 0, 0.3519], ["Y", "2h", 0.5, 0.5, 0.1421], ["Zn", "1a", 0, 0, 0], ["Al", "1d", 0.5, 0.5, 0.5]], "relaxed_in": "r²SCAN", "starting_structure": "a calculated one from the Alexandria database"}, "values": {"plasma_frequency_eV": 2.21, "rms_fermi_velocity_1e5_m_per_s": 3.02, "resistivity_times_mean_free_path_1e-16_ohm_m2": 31.7, "lowest_plasma_frequency_eV": 1.44, "highest_plasma_frequency_eV": 2.51, "resistivity_times_mean_free_path_along_best_axis_1e-16_ohm_m2": 25.2, "resistivity_times_mean_free_path_along_worst_axis_1e-16_ohm_m2": 66.1}, "ground_state": {"method": "r²SCAN", "program": "dft", "energy_above_hull_meV_per_atom": 37, "magnetic_order": "antiferromagnetic"}, "notes_on_the_results": {"notes": ["The plasma frequency is 2.51 eV in the ab plane and 1.44 along c, with a root mean square of 2.21. On their own k-mesh, these sums have 0.55 states per eV and atom at the Fermi level.", "The resistivity times λ is 25.2 × 10⁻¹⁶ Ω m² in the ab plane and 66.1 along c, with a harmonic mean of 31.7."]}, "run_times": {"this_property": ["r²SCAN single point with band energies, 8 runs (12 atoms, 300 k-points, spin-polarised): from 33 s (bands at 72 k-points) to 61 s (bands at 640 k-points) on 16 vCPUs (AMD EPYC), summing to 6.8 min.", "BoltzTraP2, band interpolation and Boltzmann transport, 4 runs (12 atoms, 18 bands): from 5 s (72 irreducible k-points) to 13 s (1,280 irreducible k-points) on 4 vCPUs (AMD EPYC), summing to 28 s.", "Together these used 1.9 vCPU-hours."]}}